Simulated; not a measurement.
{"formula": "Sr2Fe3O3Se2", "space_group": "Pbam", "property": "surface energy and band edges", "of": {"face": "(1 1 0)", "terminations": ["Fe, with O at 0.12 Å beneath it as cut", "SrSe, with O at 0.34 Å beneath it as cut"]}, "method": {"name": "r²SCAN on a slab, with HSE06 for the band edges that are marked so", "program": "dft", "known_error": "Magnets with a gap are untested, and on ten faces of other crystals ionisation energies were on average 0.8 eV too low in r²SCAN and 0.4 eV off in HSE06, and up to 1.7 and 1.1 too low."}, "notes": ["The slab was started in the crystal's magnetic order, and no other was tried at the face.", "The moments are sizes, for each element's outermost atoms, however deep those lie. Each is within a sphere whose radius is about 0.4 of its atom's shortest bond, so a change in that bond at the face changes the value by that alone.", "The slab's two sides differ, so its energy and stress are their means, and any pair of numbers is in the order of the terminations.", "The slab's atoms weren't shaken in DFT, so any distortion that orders the orbitals at the face may have been missed. In our tests with a U on six faces whose ions have a choice of orbitals, shaking lowered two surface energies, by 12 and 23%.", "The slab is bare and stoichiometric. A learned potential (PET-OMat) chose its cut and starting positions, from which r²SCAN relaxed it, with its middle held. A reconstruction may have been missed.", "The remaining notes are on the crystal's structure and ground state.", "r²SCAN can choose the wrong magnetic order, or give one to a crystal that really has none.", "r²SCAN puts the magnetic metals Cr, Fe and Co too low in energy beside many of their compounds, so this crystal's energy above the hull may be too high."], "caution": "The crystal's structure or ground state is in some doubt; see the notes after the results.", "values": {"mean_surface_energy_J_per_m2": 0.85, "ionisation_energy_eV": [4.4, 3.03], "electron_affinity_eV": [3.49, 2.12], "ionisation_energy_hse06_eV": [5.39, 4.15], "electron_affinity_hse06_eV": [2.17, 0.94], "mean_tensile_surface_stress_averaged_over_directions_N_per_m": 1.5, "outer_atoms_move_out_from_slab_middle_A": [{"Fe": -0.35}, {"Se": 0.01, "Sr": -0.14}], "moment_within_spheres_of_topmost_atoms_μB": [{"Fe": 3.14}, {"Fe": 3.1}], "their_moment_within_spheres_in_the_crystal_μB": [{"Fe": 3.17}, {"Fe": 3.19}]}, "structure": {"cell": {"a": 7.81, "b": 10.266, "c": 3.947}, "sites": [["Sr", "4g", 0.0914, 0.3493, 0], ["Fe", "2a", 0, 0, 0], ["Fe", "4h", 0.2435, 0.5868, 0.5], ["O", "2d", 0, 0.5, 0.5], ["O", "4g", 0.2329, 0.0824, 0], ["Se", "4h", 0.0988, 0.8348, 0.5]], "relaxed_in": "r²SCAN", "starting_structure": "a calculated one from the Open Quantum Materials Database", "slab": {"atoms": 120, "thickness_A": 18.6, "surface_cell": {"a": 7.89, "b": 12.9, "gamma": 90.0}}}, "ground_state": {"method": "r²SCAN", "program": "dft", "energy_above_hull_meV_per_atom": 101, "magnetic_order": "antiferromagnetic"}, "notes_on_the_results": {"notes": ["The cut breaks 11.8 Fe–Se (2.69 to 2.89 Å), 7.9 Sr–Se (3.10 to 3.13 Å), 5.9 Sr–O (2.76 to 2.96 Å), 3.9 Fe–O (2.01 to 2.10 Å) and 2.0 Fe–Fe (2.94 Å) bonds per nm², for the two new faces together.", "Another cut of this face gives 0.86 J/m².", "The remaining notes are on the crystal's structure and ground state.", "In its magnetic order, a distortion shifts atoms by up to 0.04 Å, which is averaged out in the structure that is given.", "Without a U, the gap in r²SCAN of a compound with moments on an open d shell can be several times too narrow."]}, "run_times": {"this_property": ["The learned potential PET-OMat, first guess at the structure, which DFT may not use (40 atoms): 13 s on 4 vCPUs (AMD EPYC).", "The learned potential PET-OMat, screening and relaxations of candidate slabs, 4 runs: from 1.8 min (at most 96 atoms, 1 face) to 8.7 min (at most 169 atoms, 10 faces) on 16 vCPUs (AMD EPYC), summing to 15 min.", "r²SCAN relaxation in a fixed cell, 10 runs (spin-polarised, cell with vacuum): from 5.2 min (80 atoms, 6 k-points, 7 steps) to 15 min (120 atoms, 9 k-points, 8 steps) on 16 vCPUs (AMD EPYC), summing to 88 min.", "r²SCAN single point, 19 runs (spin-polarised): from 59 s (40 atoms, 4×4×4 k-mesh) to 13 min (120 atoms, 12 k-points, cell with vacuum) on 16 vCPUs (AMD EPYC), summing to 99 min.", "r²SCAN single point with band energies, 7 runs (spin-polarised): from 23 s (40 atoms, 12 k-points, bands at 1 k-point) to 28 min (120 atoms, 12 k-points, bands at 17 k-points, cell with vacuum) on 16 vCPUs (AMD EPYC), summing to 1.7 h.", "HSE06 single point with band energies (40 atoms, 12 k-points, bands at 2 k-points, spin-polarised): 2.2 min on 32 vCPUs (AMD EPYC).", "HSE06 single point, 5 runs (80 atoms, 6 k-points, spin-polarised, cell with vacuum): 9.2 to 16 min each on 32 vCPUs, summing to 64 min.", "Together these used 116 vCPU-hours.", "These runs were for 5 cuts of its faces together."]}}